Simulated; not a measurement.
{"fragment": "CO", "formula": "CO", "face": "W(110)", "about": "Part of a network of reactions for the thermal atomic layer deposition of W on itself. The slab was cut from the crystal at rev-vdW-DF2's lattice (a = 3.172 Å), and is 6.7 Å thick, with its lowest 50% of atoms held. In rev-vdW-DF2's tests of this slab with Cl, CO and an adatom, a finer k-mesh than the energies' moved an energy of adsorption by up to 0.04 eV (2.1%), a wider cell (where the site was the same) by 0.010 eV (0.5%), and more held layers by 0.02 eV (0.8%), where the percentages are of those energies' mean size.", "method": "Plane-wave PAW DFT. rev-vdW-DF2 made the structures and vibrations, from starts that learned potentials proposed, and r²SCAN+rVV10, optB88-vdW and RPBE are single points on those structures. optB88-vdW is close kin to rev-vdW-DF2, so their agreement shows little, and RPBE has no dispersion, so it binds large fragments too weakly. A star marks what is adsorbed. Each fragment is alone in its cell on a clean face, where a film that grows is crowded and rough. Energies are electronic, with no zero-point energy unless they say so. The slab is W64, with its lowest 32 atoms held, in a cell of 1.14 nm² by 22.5 Å, with a dipole correction. Its k-mesh is 3×3 for structures and 3×3 for energies, which are extrapolated from a Gaussian smearing of 0.2 eV. Each energy had a search for lower electronic states. rev-vdW-DF2's also tested for a magnet, and the other methods have spin only where it found one. Free molecules and solids were relaxed in rev-vdW-DF2 too, in cells and meshes of their own, and each method has one cutoff for them and the slab. Atoms count as bonded within 1.22 times the sum of their covalent radii plus 0.1 Å, and hollows of different stacking aren't told apart. Wavenumbers are with the slab held still, so by the reduced mass the stretch of a bond to one of its atoms is too low, by up to about half where that atom is much the lighter.", "search": "The learned potential PET-MAD relaxed 40 starts, which were made by docking it at random sites. It then tried 16 changes to the lowest. Another learned potential relaxed 48 more starts. DFT relaxed 5 of the proposed structures.", "known_errors": ["Against 9 binding energies of H, O and small molecules on Ru, Rh and Ir, derived from measurements, the mean absolute error was 0.33 eV (29% of the mean size) in rev-vdW-DF2, 0.49 (43%) in r²SCAN+rVV10, 0.33 (29%) in optB88-vdW and 0.29 (25%) in RPBE. In rev-vdW-DF2, all of them were too strong. RPBE's error is mostly that of NH₃ and two alkanes, which it binds too weakly or not at all. In rev-vdW-DF2, 7 differences between them of over 0.2 eV (0.61 on average) were 25% off, and 100% had the right sign. So rev-vdW-DF2 missed our pass mark (0.2 eV and 25%, with differences under 50% off and 85% right in sign). Trends between faces are barely tested. No measured case had a halogen, a precursor or a large ligand, or was on Mo or a compound.", "A random 75 early fragments were searched again, about three times as hard and from another seed. In rev-vdW-DF2 that found a state over 0.1 eV lower (3% of a mean formation energy) in 6 of them, by at most 0.8 eV. The larger ones among them had had about 50 to 65 starts on PET-MAD, where later ones have 112."], "adsorption_energy_eV": {"reaction": "CO(g) → CO*", "rev-vdW-DF2": -2.05, "r²SCAN+rVV10": -2.33, "optB88-vdW": -1.95, "RPBE": -1.52, "range": "0.81 eV, 41% of their mean size (0.38 eV without RPBE)", "signs": "agree"}, "formation_energy_eV": {"reaction": "CH4(g) + H2O(g) → CO* + 3 H2(g)", "rev-vdW-DF2": 0.7, "r²SCAN+rVV10": 0.74, "optB88-vdW": 0.69, "RPBE": 1.2, "range": "0.51 eV, 61% of their mean size (0.05 eV without RPBE)", "signs": "agree"}, "desorption": {"about": "Whole, by detailed balance with an ideal gas, assuming that every collision sticks with no barrier, on 15 sites a nm². It may react sooner. The adsorbate's atoms vibrate harmonically on a rigid slab, with imaginary modes and those under 50 cm⁻¹ raised to that, which understates the entropy of what is loosely bound.", "°C": [200, 300, 400], "rev-vdW-DF2_zero_point_change_on_adsorbing_eV": 0.05, "free_energy_of_adsorption_at_10_Pa_eV": {"rev-vdW-DF2": [-0.87, -0.63, -0.39], "r²SCAN+rVV10": [-1.16, -0.92, -0.68], "optB88-vdW": [-0.77, -0.53, -0.29], "RPBE": [-0.34, -0.1, 0.13]}, "log10_rate_constant_per_s": {"rev-vdW-DF2": [-5.1, -1.4, 1.2], "r²SCAN+rVV10": [-8.1, -3.9, -1.0], "optB88-vdW": [-4.0, -0.5, 1.9], "RPBE": [0.5, 3.2, 5.1], "range": [8.6, 7.1, 6.1], "range_without_RPBE": [4.1, 3.4, 2.9]}}, "in_rev-vdW-DF2": {"bonded": "C to 2 W; O to 1 W", "bonds_to_the_slab_Å": {"C1–W(s)": [2.0, 2.22], "O2–W(s)": [2.23]}, "own_bonds_Å": {"C1–O2": 1.26}, "bader_charge_e": -1.06, "bader_charges_e": {"C1": 0.02, "O2": -1.09}, "work_function_eV": {"clean": 5.02, "with_it": 5.18}, "d_band_centre_of_the_bonded_atoms_when_clean_eV": 0.0, "largest_move_of_a_slab_atom_Å": 0.09, "wavenumbers_cm-1": "75 211 313 409 481 1396", "poses_and_their_eV_above_it_on_the_structures_mesh": [["C to 2 W; O to 1 W", 0.0], ["C to 3 W; O to 2 W", 0.07], ["C to 1 W", 0.12]], "structure_Å": "C1 0.00 0.00 1.46; O2 -0.59 -0.84 2.19; W(s) -1.01 -1.42 0.09; W(s) 0.83 1.17 0.07"}, "run_times": ["a search for a fragment's poses with the learned potential PET-MAD (66 atoms): 89 s on 16 vCPUs (AMD EPYC).", "relaxations with a learned potential, and not DFT (66 atoms): 3 s on one shared H100.", "rev-vdW-DF2 relaxation of a slab, 6 runs (64 to 66 atoms): 78 to 286 s each on 16 vCPUs (AMD EPYC, Intel Xeon).", "rev-vdW-DF2 single point on a slab, with a search for lower electronic states, 4 runs (64 to 66 atoms): 35 to 545 s each on 16 vCPUs (AMD EPYC, Intel Xeon).", "r²SCAN+rVV10 single point on a slab, with a search for lower electronic states, 2 runs (64 to 66 atoms): 196 to 275 s each on 16 vCPUs (Intel Xeon).", "optB88-vdW single point on a slab, with a search for lower electronic states, 2 runs (64 to 66 atoms): 44 to 75 s each on 16 vCPUs (AMD EPYC).", "RPBE single point on a slab, with a search for lower electronic states, 2 runs (64 to 66 atoms): 36 to 44 s each on 16 vCPUs (AMD EPYC).", "rev-vdW-DF2 force constants of an adsorbate by finite differences in the DFT code (66 atoms): 759 s on 16 vCPUs (Intel Xeon)."]}